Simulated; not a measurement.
{"formula": "MgRhGa4", "space_group": "Pmma", "property": "electric field gradients and quadrupole couplings", "method": {"name": "r²SCAN", "program": "dft", "known_error": "In our tests on 74 crystals, 83 quadrupole couplings of various elements lay typically 10% from the measured ones, and within 25% four times in five, though small ones can be far off."}, "notes": ["The gradients are for atoms at rest. Vzz is the tensor's principal value of largest size. A coupling is the size of eQVzz/h, for the isotope's tabulated quadrupole moment Q (Stone, IAEA, INDC(NDS)-0833, 2021). A site's number counts its element's sites in the structure's order."], "caution": "Some of these results are doubtful; see the notes after them.", "structure": {"cell": {"a": 8.029, "b": 3.818, "c": 6.61}, "sites": [["Mg", "2e", 0.25, 0, 0.4052], ["Rh", "2e", 0.25, 0, 0.8026], ["Ga", "2a", 0, 0, 0], ["Ga", "2f", 0.25, 0.5, 0.0783], ["Ga", "4j", 0.0559, 0.5, 0.6827]], "relaxed_in": "r²SCAN", "starting_structure": "a guess, made by putting other elements into a known structure and scaling its cell"}, "values": {"sites": {"Mg": {"Vzz_1e21_V_per_m2": -1.75, "asymmetry": 0.47, "isotope": "25Mg", "quadrupole_coupling_size_MHz": 8.41, "highest_NQR_line_MHz": 2.43}, "Rh": {"Vzz_1e21_V_per_m2": -1.21, "asymmetry": 0.31}, "Ga1": {"Vzz_1e21_V_per_m2": -15.6, "asymmetry": 0.33, "Vzz_axis": "towards a neighbouring Rh", "isotope": "69Ga", "quadrupole_coupling_size_MHz": 64.4, "highest_NQR_line_MHz": 32.8}, "Ga2": {"Vzz_1e21_V_per_m2": 2.44, "asymmetry": 0.17, "Vzz_axis": "along a", "isotope": "69Ga", "quadrupole_coupling_size_MHz": 10.1, "highest_NQR_line_MHz": 5.06}, "Ga3": {"Vzz_1e21_V_per_m2": 4.54, "asymmetry": 0.02, "Vzz_axis": "at 65° to its shortest bond (to Ga)", "isotope": "69Ga", "quadrupole_coupling_size_MHz": 18.8, "highest_NQR_line_MHz": 9.38}}}, "ground_state": {"method": "r²SCAN", "program": "dft", "energy_above_hull_meV_per_atom": 31, "magnetic_order": "none"}, "notes_on_the_results": {"notes": ["By Löwdin's projections, Ga1's p orbital along the axis of Vzz holds 0.83 electrons, and the two across it 0.63 each on average; Ga2's p orbital along the axis of Vzz holds 0.69 electrons, and the two across it 0.80 each on average; Ga3's p orbital along the axis of Vzz holds 0.75 electrons, and the two across it 0.80 each on average. These counts move charge from anions to cations, so they compare only between sites with like neighbours, and to about 0.03 electron. In our tests an imbalance of under 0.2 electron followed the gradient poorly.", "At Mg and Rh, a coarser mesh of k-points may change the gradient by up to a quarter, or by 0.04 × 10²¹ V/m² where it is small."]}, "run_times": {"this_property": ["r²SCAN single point with electric field gradients (12 atoms, 924 k-points): 16 s on 16 vCPUs (AMD EPYC).", "r²SCAN single point with electric field gradients (12 atoms, 440 k-points): 40 s on 4 vCPUs (Intel Xeon).", "r²SCAN single point (12 atoms, 440 k-points): 47 s on 4 vCPUs (AMD EPYC).", "Together these used 10 vCPU-minutes."]}}